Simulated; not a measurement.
{"formula": "Zr3Ru2Zn", "space_group": "P4/mmm", "property": "plasma frequency and Fermi velocity", "method": {"name": "r²SCAN", "program": "The DFT code and BoltzTraP2 26.3.1", "known_error": "In our tests on 28 metals, its plasma frequencies missed the measured ones by 13% in the median and were mostly too high, most of all in the magnets Fe and FeSn, at 1.7 and 2.6 times the measured."}, "notes": ["BoltzTraP2 interpolated the bands from 2940 irreducible k-points. The sums over the Fermi surface are at 300 K, without spin–orbit coupling. The plasma frequency is Drude's, unscreened. All electrons are taken to have one mean free path λ, which isn't calculated. Correlations that make electrons heavier are left out."], "structure": {"cell": {"a": 3.278, "c": 9.856}, "sites": [["Zr", "1a", 0, 0, 0], ["Zr", "2g", 0, 0, 0.328], ["Ru", "2h", 0.5, 0.5, 0.1652], ["Zn", "1d", 0.5, 0.5, 0.5]], "relaxed_in": "r²SCAN", "starting_structure": "a calculated one from the Open Quantum Materials Database"}, "values": {"plasma_frequency_eV": 2.89, "rms_fermi_velocity_1e5_m_per_s": 5.06, "resistivity_times_mean_free_path_1e-16_ohm_m2": 33.2, "lowest_plasma_frequency_eV": 2.45, "highest_plasma_frequency_eV": 3.08, "resistivity_times_mean_free_path_along_best_axis_1e-16_ohm_m2": 31.5, "resistivity_times_mean_free_path_along_worst_axis_1e-16_ohm_m2": 37.1}, "ground_state": {"method": "r²SCAN", "program": "dft", "energy_above_hull_meV_per_atom": 12, "magnetic_order": "none"}, "notes_on_the_results": {"notes": ["The plasma frequency is 3.08 eV in the ab plane and 2.45 along c, with a root mean square of 2.89. On their own k-mesh, these sums have 0.22 states per eV and atom at the Fermi level.", "The resistivity times λ is 31.5 × 10⁻¹⁶ Ω m² in the ab plane and 37.1 along c, with a harmonic mean of 33.2."]}, "run_times": {"this_property": ["r²SCAN single point with band energies, 6 runs (6 atoms, 432 k-points): from 14 s (bands at 84 k-points) to 26 s (bands at 320 k-points) on 4 vCPUs, summing to 2.1 min.", "r²SCAN single point with band energies, 4 runs (6 atoms, 432 k-points): from 10 s (bands at 462 k-points) to 15 s (bands at 1,470 k-points) on 16 vCPUs (AMD EPYC), summing to 51 s.", "BoltzTraP2, band interpolation and Boltzmann transport, 5 runs (6 atoms): from 4 s (7 bands, 84 irreducible k-points) to 79 s (7 bands, 2,940 irreducible k-points) on 4 vCPUs (AMD EPYC), summing to 1.8 min.", "Together these used 29 vCPU-minutes."]}}